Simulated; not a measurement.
{"material": "amorphous SiO₂/largely crystalline HfO₂ with an oxide layer of 50% Li and 50% Ta", "family": "dipole layers between amorphous silica and largely crystalline hafnia", "design": {"dopant": "Li", "codopant": "Ta", "share": 50}, "added_cations_1e14_per_cm2": {"Li": 3.63, "Ta": 3.63}, "method": "Learned potentials made this structure. NEP89 quenched the two films, and PET-MAD relaxed them, and then, with every mass set to 25 u, melted the middle of the stack at 5000 K, held it at 3200 K for 4.5 ps, cooled it to 1400 K in 9 ps and then to 100 K, and relaxed it. r²SCAN at 500 eV (PAW, Γ point, dipole correction) then relaxed it for up to 12 steps, towards 0.12 eV/Å. Atoms tagged 0 stayed where the potentials put them, and those tagged 2 moved as one body. The undoped stacks' and crystalline oxides' values were calculated beforehand in the DFT code, with the same PAW files. A threshold shift is the vacuum step of a blank, which is the same stack with a layer of HfO₂, less this stack's.", "check_against_measurements": "This method missed its check: for six elements, differences between mean shifts were 0.32 V off, where 0.25 was allowed and predicting no change gives 0.44. That supports a large change's direction, and not its size. The other quantities are unchecked. No measured shift was compared for Li.", "limits": "There is no silicon channel, gate metal or fixed charge, and the layer was put at the interface by hand. The potentials have no explicit long-range electrostatics. PET-MAD's energies favour large dipoles more than r²SCAN's do, so it probably exaggerates differences between layers. The slab's free faces can set its gap. The melt's height is fixed by an assumed volume for each oxide, which the added thickness mostly repeats.", "note": "This is one small glass. Its step scatters from glass to glass by 0.6 to 1.2 V, depending on the layer, so only the mean of many is a prediction. A state's shares are as the DFT code divides it among the atoms, and another division would give other shares.", "zero_of_the_shifts": "The blank only adds HfO₂ to HfO₂, which should shift nothing, yet its vacuum step lies 0.26 ± 0.05 V from that of the stack with no layer, for an unknown cause. So the zero of these shifts is unsure by about that much, and those from the blank were mostly more negative than the measured ones.", "threshold_shift_of_all_cells_V": {"mean": -0.584, "standard_error": 0.069, "cells": 128, "mean_from_the_stack_with_no_layer": -0.319}, "r2SCAN": {"vacuum_step_hafnia_less_silica_eV": -1.59, "slab_gap_eV": 3.81, "highest_filled_state_shares": {"Si": 0.03, "O": 0.93, "Hf": 0.01, "Li": 0.03, "Ta": 0.0}, "lowest_empty_state_shares": {"Si": 0.0, "O": 0.38, "Hf": 0.2, "Li": 0.0, "Ta": 0.41}, "threshold_shift_V": 0.217, "largest_force_left_eV_per_angstrom": 0.079, "dopants": {"Li": {"effective_coordination_number": 3.09, "oxygen_bond_angstrom": 1.911, "share_of_its_oxygens_on_Si": 0.62, "share_of_its_oxygens_on_Hf": 0.38}, "Ta": {"effective_coordination_number": 4.57, "oxygen_bond_angstrom": 1.919, "share_of_its_oxygens_on_Si": 0.29, "share_of_its_oxygens_on_Hf": 0.53}}, "Si_O_Si_bridges": 41, "oxygens_on_one_Si": 14, "O_O_bonds": 0}, "structure_from_the_learned_potentials": {"cell_angstrom": [10.5, 10.5, 29.0], "elements": "Si Si Si O Si O Si O O O O Si Si Si Si O O Si O Si Si O O Si O Si O O Si O O Si O Si O Si Si O Si Si Si O O O O O O O O Si O O O O Si O O O O O O O O O O O O O O O O O O Hf Hf O O O O O O O O O Hf O O O O O O O O Hf O O O Hf O Hf O O Hf O Hf Hf Hf O O O Hf O O Hf Hf O O Hf O O Hf Hf O O O Hf Hf O O Hf Hf O Hf O O O O Hf Hf O O Hf O O O O Li O Li O O O O Li O O Ta Ta Li O O Ta O Ta", "tags": "10111100011101110101110110100110100001000111000001010100100100000101011121111211211122212221211122121122112222222211222211212111121121211212122111111111111111111111", "positions_angstrom": [[3.011, 7.374, 11.541], [4.583, 10.281, 6.405], [5.527, 6.082, 11.206], [0.775, 0.343, 11.325], [1.574, 7.054, 14.134], [8.216, 4.064, 10.406], [7.96, 3.932, 8.791], [3.571, 0.845, 5.647], [2.392, 4.998, 7.909], [0.967, 2.788, 13.706], [5.877, 6.983, 9.918], [8.332, 5.355, 11.408], [2.43, 1.911, 6.164], [2.334, 0.031, 11.378], [4.516, 3.186, 10.719], [3.053, 0.623, 10.083], [4.439, 0.126, 8.008], [9.426, 5.354, 14.257], [9.932, 1.533, 7.664], [7.434, 1.947, 17.003], [9.811, 10.181, 11.049], [2.883, 8.994, 11.539], [4.771, 2.489, 9.186], [1.735, 9.782, 15.231], [4.94, 4.72, 10.586], [3.667, 1.329, 8.81], [3.01, 6.691, 10.078], [2.744, 3.464, 5.736], [8.448, 7.494, 6.962], [0.366, 6.093, 14.582], [3.907, 2.157, 14.501], [3.612, 7.319, 6.692], [4.477, 6.9, 12.154], [7.721, 10.218, 6.224], [0.664, 5.128, 6.044], [2.115, 6.365, 8.741], [6.062, 6.389, 8.431], [9.031, 0.68, 9.997], [2.249, 4.91, 6.285], [8.604, 1.15, 8.517], [9.87, 1.815, 6.06], [2.934, 3.172, 11.208], [0.654, 6.351, 9.416], [1.024, 8.631, 14.27], [9.361, 3.34, 5.722], [0.924, 1.578, 5.595], [7.606, 2.42, 8.332], [9.434, 7.773, 8.24], [8.337, 8.736, 5.922], [9.937, 7.375, 9.686], [4.711, 6.505, 7.571], [5.274, 2.581, 12.057], [7.852, 10.403, 7.836], [10.312, 8.755, 10.399], [9.651, 4.77, 6.466], [9.295, 4.494, 8.039], [8.805, 6.612, 10.526], [6.132, 10.405, 5.879], [3.072, 6.178, 5.636], [9.32, 5.139, 12.645], [4.128, 8.732, 6.106], [7.008, 7.414, 7.656], [8.808, 6.131, 6.132], [6.715, 4.896, 8.42], [2.352, 7.602, 7.702], [2.933, 6.874, 15.055], [8.712, 0.802, 5.48], [1.88, 6.826, 12.554], [2.51, 1.845, 7.791], [8.994, 9.967, 12.372], [6.874, 5.758, 12.021], [9.334, 3.921, 14.945], [8.696, 1.563, 23.446], [3.13, 7.17, 19.45], [7.444, 7.663, 15.986], [3.26, 4.545, 13.725], [7.08, 3.328, 17.878], [8.665, 3.314, 21.492], [0.87, 0.609, 15.289], [5.907, 4.246, 14.23], [1.011, 8.549, 23.52], [1.972, 8.824, 19.416], [6.813, 6.705, 17.803], [1.986, 4.273, 19.32], [4.82, 5.052, 21.976], [8.699, 8.556, 23.456], [8.663, 10.303, 21.5], [9.37, 1.696, 19.901], [5.94, 3.305, 21.68], [3.45, 1.556, 23.458], [8.668, 6.814, 21.49], [4.857, 1.405, 19.725], [0.695, 6.808, 21.69], [5.749, 5.104, 18.184], [4.138, 6.894, 17.797], [8.277, 6.305, 14.861], [3.451, 8.547, 23.446], [7.409, 6.805, 23.072], [3.774, 9.916, 17.911], [10.076, 5.06, 21.977], [7.282, 0.752, 18.2], [4.678, 8.47, 19.899], [7.404, 3.309, 23.072], [3.416, 6.785, 21.498], [8.161, 7.02, 19.358], [5.548, 10.042, 18.865], [10.076, 8.555, 21.989], [3.41, 10.308, 21.501], [3.411, 3.296, 21.492], [3.449, 5.043, 23.452], [10.076, 1.557, 21.984], [1.009, 1.558, 23.514], [1.006, 5.058, 23.51], [7.407, 10.307, 23.08], [4.096, 8.376, 16.379], [4.51, 4.849, 19.701], [0.688, 3.307, 21.694], [2.16, 10.303, 23.089], [6.26, 8.553, 23.504], [0.689, 10.305, 21.706], [0.05, 2.551, 15.664], [0.775, 4.743, 17.951], [6.255, 5.056, 23.501], [2.001, 1.376, 20.051], [8.696, 5.064, 23.443], [0.394, 8.293, 18.068], [8.603, 3.605, 19.38], [3.345, 9.711, 14.973], [4.592, 4.567, 16.557], [2.159, 6.799, 23.083], [8.836, 10.384, 19.371], [8.823, 1.603, 16.302], [4.819, 1.557, 21.982], [9.771, 8.481, 19.825], [6.257, 1.562, 23.505], [0.143, 10.411, 18.268], [9.787, 5.269, 19.657], [4.827, 8.551, 21.979], [3.306, 2.836, 19.414], [5.935, 10.306, 21.695], [2.884, 0.844, 12.659], [2.16, 3.303, 23.081], [5.941, 6.802, 21.681], [7.242, 5.156, 19.668], [6.314, 1.851, 15.835], [9.112, 7.567, 17.481], [6.642, 10.409, 15.441], [2.727, 1.786, 17.731], [9.623, 9.557, 14.063], [5.474, 7.067, 15.285], [7.289, 8.944, 19.423], [7.969, 9.194, 14.972], [6.018, 0.453, 13.627], [4.211, 10.319, 13.484], [5.894, 9.174, 16.868], [9.798, 3.42, 17.806], [2.648, 2.805, 13.094], [2.075, 0.26, 18.594], [7.418, 9.775, 13.159], [1.742, 9.031, 16.713], [1.449, 6.649, 18.185], [4.548, 5.352, 14.893], [1.388, 3.844, 16.346], [5.656, 2.24, 13.994]]}, "structure_after_r2SCAN": {"cell_angstrom": [10.5, 10.5, 29.0], "elements": "Si Si Si O Si O Si O O O O Si Si Si Si O O Si O Si Si O O Si O Si O O Si O O Si O Si O Si Si O Si Si Si O O O O O O O O Si O O O O Si O O O O O O O O O O O O O O O O O O Hf Hf O O O O O O O O O Hf O O O O O O O O Hf O O O Hf O Hf O O Hf O Hf Hf Hf O O O Hf O O Hf Hf O O Hf O O Hf Hf O O O Hf Hf O O Hf Hf O Hf O O O O Hf Hf O O Hf O O O O Li O Li O O O O Li O O Ta Ta Li O O Ta O Ta", "tags": "10111100011101110101110110100110100001000111000001010100100100000101011121111211211122212221211122121122112222222211222211212111121121211212122111111111111111111111", "positions_angstrom": [[3.04, 7.25, 11.507], [4.583, 10.281, 6.405], [5.587, 6.04, 11.235], [0.821, 0.334, 11.246], [1.677, 6.753, 14.095], [8.201, 4.029, 10.403], [7.96, 3.932, 8.791], [3.571, 0.845, 5.647], [2.392, 4.998, 7.909], [1.046, 2.534, 13.625], [5.901, 6.935, 9.934], [8.372, 5.304, 11.408], [2.43, 1.911, 6.164], [2.353, -0.08, 11.318], [4.56, 3.11, 10.738], [3.1, 0.542, 10.057], [4.439, 0.126, 8.008], [9.541, 5.062, 14.199], [9.932, 1.533, 7.664], [7.558, 1.57, 16.895], [9.826, 10.216, 11.058], [2.811, 8.856, 11.471], [4.771, 2.489, 9.186], [1.854, 9.474, 15.146], [5.009, 4.641, 10.704], [3.667, 1.329, 8.81], [3.074, 6.582, 10.043], [2.744, 3.464, 5.736], [8.448, 7.494, 6.962], [0.5, 5.754, 14.547], [4.003, 1.922, 14.467], [3.612, 7.319, 6.692], [4.526, 6.89, 12.138], [7.721, 10.218, 6.224], [0.664, 5.128, 6.044], [2.115, 6.365, 8.741], [6.062, 6.389, 8.431], [9.023, 0.695, 10.005], [2.249, 4.91, 6.285], [8.604, 1.15, 8.517], [9.87, 1.815, 6.06], [2.974, 3.066, 11.197], [0.676, 6.398, 9.449], [1.096, 8.31, 14.253], [9.361, 3.34, 5.722], [0.924, 1.578, 5.595], [7.606, 2.42, 8.332], [9.434, 7.773, 8.24], [8.337, 8.736, 5.922], [9.925, 7.382, 9.693], [4.711, 6.505, 7.571], [5.301, 2.384, 12.018], [7.852, 10.403, 7.836], [10.243, 8.762, 10.423], [9.651, 4.77, 6.466], [9.295, 4.494, 8.039], [8.829, 6.572, 10.534], [6.132, 10.405, 5.879], [3.072, 6.178, 5.636], [9.404, 4.979, 12.581], [4.128, 8.732, 6.106], [7.008, 7.414, 7.656], [8.808, 6.131, 6.132], [6.715, 4.896, 8.42], [2.352, 7.602, 7.702], [3.035, 6.585, 15.013], [8.712, 0.802, 5.48], [1.958, 6.595, 12.503], [2.51, 1.845, 7.791], [9.08, 10.057, 12.432], [6.94, 5.753, 12.058], [9.432, 3.606, 14.837], [8.858, 1.176, 23.326], [3.306, 6.759, 19.329], [7.574, 7.377, 15.914], [3.361, 4.318, 13.699], [7.234, 2.95, 17.782], [8.828, 2.927, 21.372], [0.956, 0.282, 15.167], [6.032, 3.949, 14.183], [1.174, 8.162, 23.4], [2.136, 8.426, 19.3], [6.97, 6.335, 17.709], [2.131, 3.865, 19.181], [4.983, 4.665, 21.856], [8.862, 8.169, 23.336], [8.825, 9.916, 21.38], [9.53, 1.31, 19.776], [6.102, 2.918, 21.56], [3.612, 1.169, 23.338], [8.831, 6.427, 21.37], [5.023, 1.027, 19.614], [0.858, 6.421, 21.571], [5.932, 4.73, 18.103], [4.277, 6.568, 17.659], [8.403, 5.989, 14.84], [3.614, 8.16, 23.326], [7.572, 6.418, 22.952], [3.937, 9.554, 17.824], [10.238, 4.673, 21.857], [7.434, 0.377, 18.092], [4.838, 8.073, 19.782], [7.567, 2.922, 22.952], [3.579, 6.398, 21.378], [8.313, 6.65, 19.256], [5.707, 9.658, 18.769], [10.238, 8.168, 21.869], [3.573, 9.922, 21.381], [3.574, 2.909, 21.372], [3.612, 4.656, 23.332], [10.239, 1.17, 21.864], [1.172, 1.171, 23.394], [1.169, 4.67, 23.39], [7.57, 9.92, 22.96], [4.215, 8.057, 16.269], [4.646, 4.543, 19.596], [0.85, 2.92, 21.574], [2.323, 9.916, 22.97], [6.423, 8.166, 23.384], [0.852, 9.918, 21.586], [0.151, 2.235, 15.562], [0.919, 4.371, 17.835], [6.417, 4.669, 23.382], [2.169, 1.011, 19.962], [8.859, 4.677, 23.323], [0.557, 7.913, 17.956], [8.766, 3.22, 19.261], [3.456, 9.401, 14.854], [4.731, 4.192, 16.525], [2.322, 6.412, 22.963], [8.991, 10.003, 19.254], [8.94, 1.24, 16.176], [4.982, 1.17, 21.862], [9.938, 8.088, 19.713], [6.42, 1.175, 23.385], [0.298, 10.031, 18.192], [9.949, 4.878, 19.538], [4.99, 8.164, 21.86], [3.459, 2.445, 19.276], [6.098, 9.919, 21.576], [2.966, 0.642, 12.621], [2.322, 2.916, 22.961], [6.104, 6.414, 21.561], [7.409, 4.771, 19.579], [6.414, 1.497, 15.754], [9.253, 7.262, 17.371], [6.678, 10.075, 15.321], [2.873, 1.383, 17.628], [9.723, 9.542, 14.102], [5.601, 6.74, 15.202], [7.449, 8.558, 19.328], [8.058, 8.9, 14.87], [6.055, 0.159, 13.516], [4.285, 9.982, 13.312], [6.04, 8.824, 16.778], [9.942, 3.037, 17.671], [2.737, 2.591, 13.056], [2.228, -0.141, 18.524], [7.517, 9.53, 13.091], [1.896, 8.747, 16.643], [1.608, 6.269, 18.072], [4.679, 5.027, 14.882], [1.542, 3.476, 16.238], [5.733, 1.944, 13.926]]}, "run_times": ["melt and quench of 2 cells with the learned potential PET-MAD, 64 runs (164 atoms): 1,994 to 6,087 s each on 4 vCPUs (AMD EPYC, Intel Xeon).", "r²SCAN relaxation, 128 runs (164 atoms): 133 to 857 s each on 16 vCPUs (AMD EPYC, Intel Xeon).", "HSE06 single point, 4 runs (164 atoms): 592 to 781 s each on 16 vCPUs (AMD EPYC, Intel Xeon)."]}